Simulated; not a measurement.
{"formula": "Sr2V2O7", "space_group": "C2/m", "property": "point defect", "of": {"defect": "N on O's site", "site": ["O", "2c", 0, 0, 0.5]}, "method": {"name": "r²SCAN supercell at one k-point, searched from several starting structures in PBEsol, corrected for its size, and set against HSE06's band edges", "program": "VASP 6.6.1, with our DFT code for the band edges and the permittivity, and pydefect 0.10.1 for the correction", "known_error": "Twenty-four acceptors' levels were 0.26 eV from measured ones on average, and mostly too deep; formation energies were 0.5 eV off for Schottky and Frenkel pairs, nearly all in halides, and a like calculation of neutral oxygen vacancies was 0.8 eV off."}, "notes": ["Only the nearest neighbours are listed, so longer bonds may be left out.", "The remaining notes are on the crystal's structure and ground state.", "In our tests on thirteen oxides of pentavalent V, the gap in r²SCAN was from 13% narrower than the measured one to 30% wider, and more often wider."], "caution": "Some of these results are doubtful; see the notes after them.", "values": {"stable_charges": null, "transition_levels": null, "formation_energy_with_fermi_level_at_valence_band_top_eV": null, "formation_energy_with_fermi_level_in_mid_gap_eV": null}, "structure": {"cell": {"a": 7.604, "b": 9.711, "c": 4.994, "beta": 101.29}, "sites": [["Sr", "4g", 0, 0.3012, 0], ["V", "4i", 0.2186, 0, 0.4168], ["O", "2c", 0, 0, 0.5], ["O", "4i", 0.3717, 0, 0.7096], ["O", "8j", 0.2408, 0.143, 0.2331]], "relaxed_in": "r²SCAN", "starting_structure": "a calculated one from the Alexandria database"}, "ground_state": {"method": "r²SCAN", "program": "our DFT code", "energy_above_hull_meV_per_atom": 26, "magnetic_order": "none"}, "notes_on_the_results": {"notes": ["Charges from +3 to −1 were calculated, in a supercell of 55 atoms whose images lie 9.7 Å apart. There, at one mean-value k-point, away from Γ, VASP relaxed 19 defect structures with PBEsol, and then, with r²SCAN, the best at each charge that the defect held. A relaxation stops, often at its first step in the second functional, once it is predicted to gain under 4 meV more in the first or 8 meV in the second, and that gain is counted. One that runs out of steps may have up to 50 meV left. The size correction (after Kumagai and Oba) uses a static permittivity of 7.9 to 9.2 by axis. Of three sites it is on the one that is lowest at a charge of −1, by 0.72 and 0.78 eV in PBEsol. Its other charges were started only there, and on another site its levels may differ.", "The band edges are HSE06's, by our DFT code, 4.9 eV apart. Aligned by the mean electrostatic potential, HSE06's valence-band top lies 0.70 eV below r²SCAN's, and its conduction-band bottom 0.53 eV above r²SCAN's, whose gap is 3.66 eV with the supercell's settings. Unless it is said below, a deep level stays put while those edges move, so its depth changes by that edge's shift.", "The defect's levels aren't settled, since at a charge of +3 the whole cell rearranged. Started from the same rearrangement, the perfect supercell gains nothing that matters in PBEsol, so the rearrangement is the defect's own, and reaches too far for this cell.", "The study goes on without counting those runs of the defect, so none of the numbers below is settled. That leaves no calculated state at a charge of +3, though one there may be stable. It may lie far lower, so any formation energy below may be far too high, and any charge beyond those that were calculated is a guess. As the Fermi level rises through the gap, the defect's charge goes from +2 to 0, then −1. (+2/0) lies 1.78 eV above the valence-band top and 3.11 eV below the conduction-band bottom. It takes more than one electron at once (negative U), and there the charge +1 lies 0.28 eV higher. (0/−1) lies 2.18 eV above the valence-band top and 2.72 eV below the conduction-band bottom. A missing state could only deepen the acceptor level.", "At a charge of −1, it has 2 V at 1.78 Å, where O had 2 V at 1.79 Å. At a charge of 0, with one unpaired electron and 49% of the atoms' spin on one N, it has 2 V at 1.83 Å, where O had 2 V at 1.79 Å. At a charge of +2, with one unpaired electron and 79% of the atoms' spin on one N and one O, it has 1 O at 1.32 Å and 1 V at 1.97 Å, where O had 2 V at 1.79 Å (of which 1 V is now 2.08 Å away), and lies 0.7 Å off the site, and 2 O atoms have moved 0.9 Å towards the defect's site.", "Formation energy, not settled: 4.05 eV with the Fermi level in mid-gap (0.76 eV at the valence-band top and 1.61 eV at the conduction-band bottom), under the conditions of growth that favour the defect most, with chemical potentials, counted from the elements at 0 K, of −1.03 eV for N and −1.48 eV for O, in equilibrium with N₂ gas at 1000 K and 1 bar, solid Sr₃V₂O₈ from the Materials Project and solid Sr₂V₃O₉ from the Materials Project.", "At a charge of 0 the defect can capture an electron from the conduction-band bottom, which frees 2.72 eV. Its luminescence isn't settled, since its levels aren't, so these numbers are only for information. The atoms then move, by 2.1 amu^½ Å in mass-weighted distance, and give 0.77 eV to phonons, so the emission peaks at 1.95 eV. Of that relaxation, 0.35 eV is the correction for the cell's size, mostly for the ions' polarisation beyond it. The motion and its forces are only those within the cell. By the forces that set off that motion, the phonons' mean energy is 72 meV, and so the Huang–Rhys factor is 11. That makes the band 0.55 eV wide at half its height in the cold, and 0.59 eV at 300 K. The two states' parabolas cross 1.2 eV up, which is the classical barrier to capture without light. Any error in HSE06's gap passes into these energies.", "At a charge of +3 at least one starting structure didn't settle, or rearranged the whole cell, and is left out.", "These further numbers aren't settled. A state at a charge of +3 isn't counted, since the whole cell rearranged. If it is counted, then by r²SCAN's own states, at +3, +2, +1, 0 and −1, (+3/+2) lies 0.19 eV above the valence-band top.", "The remaining notes are on the crystal's structure and ground state.", "The crystal lies 26 meV per atom above another structure of this formula, in space group P4_1."]}, "run_times": {"this_property": ["Our DFT code, r²SCAN single point (11 atoms, 48 k-points): 9 s on 4 vCPUs (AMD EPYC).", "Our DFT code, HSE06 single point with band energies (11 atoms, 36 k-points, bands at 4 k-points): 41 s on 16 vCPUs (AMD EPYC).", "Our DFT code, r²SCAN single point with band energies (11 atoms, 135 k-points, bands at 4 k-points): 10 s on 4 vCPUs (AMD EPYC).", "Our DFT code, r²SCAN DFPT Γ-point phonons, permittivity and Born charges with their ground state (11 atoms, 48 k-points, further k-points of its own for the field's response): 23 s on 16 vCPUs (AMD EPYC).", "pydefect, finite-size charge corrections, 22 runs: 2 to 3 s each on 4 vCPUs, summing to 46 s.", "Its runs, timed or not, include those on the perfect crystal, and any on an element, but not those behind its hull of competing phases."]}}